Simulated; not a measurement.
{"formula": "C20H10N4O4", "space_group": "Cmce", "property": "orbital make-up of the electronic states", "method": {"name": "r²SCAN+rVV10, with Löwdin's projections of the states", "program": "our DFT code", "known_error": "In our tests on 61 crystals, our DFT code and VASP agreed within 0.05 eV on a centre and 1 point on a share nine times in ten, but another choice of orbitals often changes a share by 10 to 60% of itself, and typically moves a centre by 0.1 eV, or by 0.3 for an early metal's d and 0.7 for a metal's p."}, "notes": ["Our DFT code projects the states on free atoms' orbitals, made orthogonal by Löwdin's method, and our own script averages over energy, so counts and shares are approximate.", "A shell's centre is the mean energy of the middle 80% of its filled states, over all its element's atoms, and its marks are the means around their 10% and 90% points. Its count includes its share of the bonds, so a formally empty shell has one too.", "Energies are from the valence-band top, and states are counted down to −12 eV. A shell may have gaps between its marks, so its centre is a mean and needn't be a level. Weight in a distant band can pull a mark far out, and the centre too.", "The shares of the highest filled and the lowest empty state are means over any states that are degenerate with them. Those within 0.3 eV can differ, since a flatter band nearby can outweigh that state.", "The rest of the states lies in shells that aren't named, such as most elements' outer s, or in no orbital, as between the atoms."], "caution": "Some of these results are doubtful; see the notes after them.", "structure": {"cell": {"a": 34.457, "b": 5.598, "c": 7.746}, "sites": [["C", "8d", 0.1388, 0, 0], ["C", "8f", 0, 0.2244, 0.0912], ["C", "16g", 0.034, 0.1084, 0.044], ["C", "16g", 0.0749, 0.1792, 0.0746], ["C", "16g", 0.1588, 0.1943, 0.9335], ["C", "16g", 0.1991, 0.1849, 0.9369], ["H", "8f", 0, 0.1072, 0.66], ["H", "16g", 0.1436, 0.1536, 0.38], ["H", "16g", 0.2163, 0.1673, 0.3877], ["O", "16g", 0.0867, 0.1467, 0.6503], ["N", "8d", 0.0976, 0, 0], ["N", "8d", 0.2192, 0, 0]], "relaxed_in": "r²SCAN+rVV10", "starting_structure": "a measured one from the Crystallography Open Database"}, "values": {"filled_shells": {"C 2p": {"electrons_per_atom": 2.5, "centre_eV": -5.38, "lower_mark_eV": -9.8, "upper_mark_eV": -1.3}, "H 1s": {"electrons_per_atom": 0.7, "centre_eV": -5.88, "lower_mark_eV": -10.0, "upper_mark_eV": -2.9}, "O 2p": {"electrons_per_atom": 4.6, "centre_eV": -4.04, "lower_mark_eV": -7.3, "upper_mark_eV": -1.4}, "N 2p": {"electrons_per_atom": 3.5, "centre_eV": -4.6, "lower_mark_eV": -11.0, "upper_mark_eV": -0.3}}, "shares_within_0.3_eV_of_the_valence_band_top_percent": {"N 2p": 61, "C 2p": 18, "H 1s": 4, "O 2p": 1, "the rest": 16}, "shares_within_0.3_eV_of_the_conduction_band_bottom_percent": {"C 2p": 68, "O 2p": 30, "the rest": 2}, "shares_of_the_highest_filled_state_percent": {"N 2p": 61, "C 2p": 17, "H 1s": 3, "O 2p": 1, "the rest": 18}, "shares_of_the_lowest_empty_state_percent": {"C 2p": 70, "O 2p": 28, "the rest": 2}}, "ground_state": {"method": "r²SCAN+rVV10", "program": "our DFT code", "energy_above_hull_meV_per_atom": 251, "magnetic_order": "none"}, "notes_on_the_results": {"notes": ["What a shell has below the lowest energy that is counted, as in the 2s bands of N, O and F, is left out, so its count can be short. That limit may run through a band here, so the marks and centres of N 2p may depend on it.", "The remaining notes are on the crystal's structure and ground state.", "Its volume ends 6% smaller than in the measured structure from which it began. The calculation leaves out thermal and zero-point expansion.", "In our tests on crystals of molecules, so narrow a gap in r²SCAN+rVV10 was typically 25 to 40% narrower than HSE06's, which may itself be too narrow."]}, "run_times": {"this_property": ["Our DFT code, r²SCAN+rVV10 single point with density of states (76 atoms, 100 k-points, 700-point k-mesh for the density of states): 4.6 min on 16 vCPUs (Intel Xeon)."]}}